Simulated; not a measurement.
{"formula": "Rb2CuRhCl6", "space_group": "Fm-3m", "property": "refractive index and optical absorption", "method": {"name": "r²SCAN by independent particles, moved to HSE06's gap, without excitons, local fields, phonons or spin–orbit coupling", "program": "dft"}, "notes": ["The onsets share the error of HSE06's gap. In our tests on 13 compounds of Ru, Rh or Os without moments, to which it gave under 2.3 eV, HSE06's gap was always wider than the measured one, by 0.35 eV on average.", "The remaining notes are on the crystal's structure and ground state.", "r²SCAN binds monovalent Cu in halides too weakly against divalent Cu and the metal, by 0.3 to 0.5 eV for each Cu atom in our tests against measurement. So it makes the real CuCl, CuBr and CuI unstable, and halides with less Cu too stable.", "r²SCAN puts Cu's and Ag's filled d levels too high, so such a compound's gap is typically 1 to 2 eV too narrow, and can close."], "caution": "Some of these results are doubtful; see the notes after them.", "values": {"refractive_index_at_long_wavelengths": 2.43, "electronic_permittivity": 5.91, "refractive_index_at_589_nm": 3.07, "abbe_number": null, "onset_of_direct_absorption_at_1_per_μm_eV": 2.34, "onset_above_band_gap_eV": 0.87, "onset_of_direct_absorption_at_10_per_μm_eV": 2.42, "direct_absorption_at_589_nm_per_μm": 0, "efficiency_of_an_ideal_solar_cell_0.5_μm_thick_by_direct_absorption_percent": 9.2}, "structure": {"cell": {"a": 9.756}, "sites": [["Rb", "8c", 0.25, 0.25, 0.25], ["Cu", "4a", 0, 0, 0], ["Rh", "4b", 0.5, 0.5, 0.5], ["Cl", "24e", 0.2544, 0, 0]], "relaxed_in": "r²SCAN", "starting_structure": "a calculated one from the Alexandria database"}, "ground_state": {"method": "r²SCAN", "program": "dft", "energy_above_hull_meV_per_atom": 16, "magnetic_order": "none"}, "notes_on_the_results": {"notes": ["The shift to HSE06's gap, of 1.27 eV, is probably set by d or f levels. It would then be false for the other transitions, and this spectrum far from the real one.", "Every transition is moved up by 1.27 eV, which makes the least direct gap 2.05 eV, as in HSE06. The band gap in HSE06 is 1.47 eV, and without phonons nothing is absorbed between the two.", "The transition across r²SCAN's least direct gap, at X, is forbidden or nearly so: its Kane energy 2|p|²/m is under 0.01 eV. The first transition at that point whose mean Kane energy is 1 eV or more lies 1.65 eV higher.", "Up to 9 eV, the mean ε₂, smoothed by 0.1 eV, has peaks of 20 at 2.8 eV and 2.7 at 6.3 eV.", "The index rises by 1.1687 from 656 to 486 nm, for an Abbe number of 1.8, which doesn't count, since the crystal absorbs at or near those wavelengths.", "Sunlight (AM1.5G) offers 30.3 mA/cm² above the band gap of 1.47 eV, of which a film 500 nm thick on a mirror, with no reflection at its front, absorbs 8.8 by direct transitions. With only the radiative loss of a perfect absorber with that gap, a film's efficiency would be 9.2%. With so indirect a gap a real film also absorbs with a phonon's help, as silicon does, and could be far more efficient. That is as uncertain as the absorption near the edge.", "The shift exceeds the gap that it corrects, so the strength of the absorption near the edge is uncertain."], "on_the_method": {"known_error": "In our test on pyrite, in which so large a shift was set by d levels, this method put the edge of absorption over 1 eV too high."}}, "run_times": {"this_property": ["HSE06 single point (10 atoms, 4×4×4 k-mesh): 10 s on 16 vCPUs (AMD EPYC).", "r²SCAN single point with independent-particle optics (10 atoms, 5×5×5 k-mesh, 97 bands, k·p interpolation between the k-points): 30 s on 4 vCPUs (AMD EPYC).", "r²SCAN single point with independent-particle optics (10 atoms, 5×5×5 k-mesh, 1 k-point for the optics, 21 empty bands): 7 s on 4 vCPUs (AMD EPYC).", "Together these used 5.1 vCPU-minutes."]}}